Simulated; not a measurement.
{"formula": "Ba4BiSbO", "space_group": "I4mm", "property": "refractive index and optical absorption", "method": {"name": "r²SCAN with spin–orbit coupling, by independent particles, with the shift that would give HSE06's gap without the coupling, and without excitons, local fields or phonons", "program": "dft", "known_error": "In our tests it missed 15 measured gaps of compounds of Tl, Pb or Bi by 0.4 eV on average, mostly too low, and eight refractive indices were 4% too high."}, "notes": ["Each transition is smeared by 0.1 eV, which limits how well an onset is placed.", "The remaining notes are on the crystal's structure and ground state.", "The ground state's two gaps alone don't show whether spin–orbit coupling has inverted the bands.", "Without spin–orbit coupling, the gap in r²SCAN+rVV10 of a compound of Pb, Bi or Po can be far wider than the real one, as it is in PbTe and Bi₂Te₃.", "With spin–orbit coupling a gap in r²SCAN+rVV10 is usually too narrow, unless the bands are inverted, so it needn't be nearer the real one than the gap without."], "caution": "Some of these results are doubtful; see the notes after them.", "structure": {"cell": {"a": 5.237, "c": 18.7}, "sites": [["Ba", "2a", 0, 0, 0], ["Ba", "2a", 0, 0, 0.3462], ["Ba", "4b", 0, 0.5, 0.1625], ["Bi", "2a", 0, 0, 0.8028], ["Sb", "2a", 0, 0, 0.5291], ["O", "2a", 0, 0, 0.1426]], "relaxed_in": "r²SCAN+rVV10", "starting_structure": "a calculated one from the Open Quantum Materials Database"}, "values": {"refractive_index_at_long_wavelengths": 2.95, "electronic_permittivity": 8.69, "refractive_index_at_589_nm": 3.56, "refractive_index_at_589_nm_by_polarisation": {"across c": 3.49, "along c": 3.7}, "birefringence_at_long_wavelengths": 0.091, "birefringence_at_589_nm": 0.212, "abbe_number": null, "onset_of_direct_absorption_at_1_per_μm_eV": 0.85, "onset_above_band_gap_eV": 0.1, "onset_of_direct_absorption_at_10_per_μm_eV": 1.88, "direct_absorption_at_589_nm_per_μm": 16, "efficiency_of_an_ideal_solar_cell_0.5_μm_thick_by_direct_absorption_percent": 22.5}, "ground_state": {"method": "r²SCAN+rVV10", "program": "dft", "energy_above_hull_meV_per_atom": 0, "magnetic_order": "none"}, "notes_on_the_results": {"notes": ["Every transition is moved up by 0.20 eV, which without the coupling would make the least direct gap 1.12 eV, as in HSE06. The coupling narrows r²SCAN's least direct gap by 0.37 eV, to 0.55 eV, which the shift makes 0.75 eV. It narrows r²SCAN's band gap by 0.37 eV, and the same change turns the 1.12 eV in HSE06 into 0.75 eV.", "Some polarisation reaches 1 per μm at 0.80 eV, and at 1.44 eV all of them do, a spread of 0.64 eV. By axis, it is first reached at 0.80 eV across c and 1.44 eV along c.", "Up to 8 eV, the mean ε₂, smoothed, has peaks of 8.6 at 2.5 eV and 8.0 at 4.2 eV.", "Light of 589 nm lies above the direct gap, so the index there is the real part of a complex one, which we haven't tested and which can change fast with the wavelength. The mean index doesn't rise from 656 nm to 486, where it is 3.40 and 3.13, so it has no Abbe number.", "Sunlight (AM1.5G) offers 57.8 mA/cm² above the band gap of 0.75 eV, of which a film 500 nm thick on a mirror, with no reflection at its front, absorbs 52.4. With only the radiative loss of a perfect absorber with that gap, a film's efficiency would be 22.5%.", "Without the coupling, by the same functional and shift, absorption would reach 1 per μm at 1.16 eV, which is 0.04 eV above its band gap of 1.12 eV; the spread between polarisations would be 0.60 eV; at 589 nm the absorption would be 13 per μm and the index 3.49; a film's efficiency would be 31.6%.", "The coupling could be strong enough here to have inverted the bands, which this crystal's symmetry wouldn't show. If it has, this isn't an ordinary insulator's spectrum.", "The remaining notes are on the crystal's structure and ground state.", "The crystal's relaxation moved far from the starting structure."]}, "run_times": {"this_property": ["r²SCAN single point, 2 runs (7 atoms): 9 s (36 k-points) and 13 s (147 k-points) on 4 vCPUs (AMD EPYC).", "r²SCAN single point with band energies, 2 runs (7 atoms, 36 k-points): 12 s (bands at 10 k-points) and 21 s (bands at 50 k-points) on 4 vCPUs (AMD EPYC).", "HSE06 single point with band energies (7 atoms, 75 k-points, bands at 2 k-points): 37 s on 16 vCPUs (AMD EPYC).", "r²SCAN+SOC single point with band energies (7 atoms, 36 k-points, with a search for the band edges over many further k-points): 20 s on 16 vCPUs (AMD EPYC).", "r²SCAN+SOC ground state and band symmetries (7 atoms, 6×6×6 k-mesh): 53 s on 16 vCPUs (AMD EPYC).", "r²SCAN+SOC single point with independent-particle optics (7 atoms, 147 k-points, 9,408-point k-mesh for the optics, 128 empty bands): 29 min on 32 vCPUs (AMD EPYC).", "r²SCAN single point with independent-particle optics (7 atoms, 147 k-points, 9,408-point k-mesh for the optics, 64 empty bands): 5.2 min on 16 vCPUs (AMD EPYC).", "r²SCAN single point with independent-particle optics (7 atoms, 64 k-points, 64 empty bands): 4.3 min on 4 vCPUs (AMD EPYC).", "Together these used 18 vCPU-hours."]}}